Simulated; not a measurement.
{"formula": "Mg3CdTe4", "space_group": "P-43m", "property": "a dopant's or impurity's charge states, levels and formation energy", "of": {"defect": "Be on Cd's site"}, "series": ["Guests on Cd's site in Mg3CdTe4 (P-43m)", "Be on Cd's site in different crystals"], "results": {"r²SCAN+rVV10": {"method": {"name": "r²SCAN+rVV10 supercell at one k-point, searched from several starting structures in PBEsol, corrected for its size, and set against HSE06's band edges, with the energies of the states that are stable or nearly so from a larger supercell of 96 atoms", "program": "VASP 6.6.1 for the supercells and the alignment of the band edges, and our DFT code for the host's permittivities, gap in HSE06 and competing phases, with our own scripts for the search, the relaxations and the size correction", "known_error": "As it's run here, against 16 measured levels of s and p elements on a site (12 in Si or Ge), this method was 0.09 eV off on average, or 7% of the gap (34% at worst), where guessing mid-gap is 31% off. That passed our mark. It gave no value for 2 more. The tests of the method as it's run here weren't blind: the calculation, and our rules for which values count, were refined after results on those cases had been seen, though nothing was fitted to them. Formation energies were checked only for 8 interstitial 3d metals in Si, and were 0.43 eV (16%) from measured ones on average, and mostly too low.", "formation_energies": "They are VASP's, all raised by 0.01 eV, which is our DFT code's difference from it on single points at a charge of 0, each with its own elements. That is because VASP's PAW files here are lighter."}, "values": {"host_band_gap_in_HSE06_eV": 2.75, "stable_charges": [0], "transition_levels": [], "formation_energy_with_fermi_level_at_valence_band_top_eV": {"+2": 0.82, "0": 0.38}, "formation_energy_with_fermi_level_in_mid_gap_eV": 0.38, "growth_for_these_energies": {"favours_the_defect": "most", "chemical_potentials_from_elements_at_0_K_eV": {"Be": 0.0, "Cd": -0.11}, "in_equilibrium_with": ["solid BeTe from the Materials Project", "solid CdTe from the Materials Project"]}}, "bader_charges": {"method": "Bader's partition of r²SCAN+rVV10's density in our DFT code, on VASP's structures and spins, in units of e. They are usually much smaller than formal charges.", "by_the_cell's_charge": {"0": {"guest": 1.56, "atom_that_it_replaces": 0.62, "nearest_neighbours": [{"element": "Te", "count": 4, "mean_charge": -1.59, "in_the_perfect_crystal": -1.36}]}}}, "second_code": {"method": "Our DFT code repeated the stable states in r²SCAN+rVV10 as single points on VASP's structures and spins, with its own PAW files and its own energies of the elements. It then searched each for a lower electronic state, with the spin free and the atoms held. The structures, the band edges, any change in a larger supercell and any hydrogen-like estimate are taken from the first calculation, so those aren't checked.", "formation_energy_from_the_elements_in_mid_gap": {"VASP_eV": 0.48, "dft_eV": 0.49, "difference_as_percent": 2.3}, "search_by_charge": {"0": "It found no state more than 0.05 eV lower."}}}, "HSE06": {"method": {"name": "HSE06 supercell at one k-point, with the atoms relaxed from where r²SCAN+rVV10 left them after a search in PBEsol, and corrected for its size, with r²SCAN+rVV10's changes of energy in a larger supercell of 96 atoms", "program": "Our DFT code, after the semilocal runs in VASP 6.6.1, with our own scripts for the search, the relaxations and the size correction", "known_error": "As it's run here, against 18 measured levels of s and p elements on a site (13 in Si or Ge), this method was 0.08 eV off on average, or 9% of the gap (36% at worst), and mostly too high, where guessing mid-gap is 32% off. That passed our mark. The tests of the method as it's run here weren't blind: the calculation, and our rules for which values count, were refined after results on those cases had been seen, though nothing was fitted to them."}, "values": {"host_band_gap_eV": 2.75, "stable_charges": [0], "transition_levels": []}}, "DD-RSH-CAM": {"method": {"name": "DD-RSH-CAM supercell at one k-point, with the atoms relaxed from where r²SCAN+rVV10 left them after a search in PBEsol, and corrected for its size, with r²SCAN+rVV10's changes of energy in a larger supercell of 96 atoms", "program": "Our DFT code, after the semilocal runs in VASP 6.6.1, with our own scripts for the search, the relaxations and the size correction", "known_error": "As it's run here, against 16 measured levels of s and p elements on a site (13 in Si or Ge), this method was 0.10 eV off on average, or 10% of the gap (42% at worst), and mostly too high, where guessing mid-gap is 31% off. That passed our mark. It gave no value for 2 more. The tests of the method as it's run here weren't blind: the calculation, and our rules for which values count, were refined after results on those cases had been seen, though nothing was fitted to them."}, "values": {"host_band_gap_eV": 3.36, "stable_charges": [2, 0], "further_charges_may_be_stable": true, "transition_levels": [{"charges": "+2/0", "above_valence_band_eV": 0.13, "below_conduction_band_eV": 3.22}]}}}, "agreement": "The functionals r²SCAN+rVV10, HSE06 and DD-RSH-CAM disagree on whether this defect can turn positive (a donor level): in r²SCAN+rVV10 and HSE06 it is stable at a charge of 0; in DD-RSH-CAM at +2 and 0. A level counts here however deep it is, and needn't dope the crystal. Further charges may be stable in DD-RSH-CAM. No level has a value in two of them. These results aren't independent: the hybrids start from r²SCAN+rVV10's structures and spins, or from each other's, and try no other charge, and r²SCAN+rVV10 takes HSE06's band edges.", "formation_energy_from_the_elements_in_mid_gap": {"about": "The guest comes from its element at 0 K, and any atom that it replaces returns to its own, so no compound limits their chemical potentials. The Fermi level is in the middle of HSE06's gap, and each method has its own lowest charge there. The elements have r²SCAN's structures and magnetic orders in each method, but for weak moments and moves worth under 0.05 eV, and any change that r²SCAN found in a larger supercell is added in each. Unless it's noted otherwise, the r²SCAN and rev-vdW-DF2 values are VASP's, shifted by our DFT code's difference from it on single points in r²SCAN. The HSE06 value comes from the same code and supercells as its levels, with no dispersion forces. The rev-vdW-DF2 value comes from single points in VASP on r²SCAN's structures and spins, at each charge within 0.5 eV of the lowest in r²SCAN. HSE06's and rev-vdW-DF2's formation energies haven't been checked against measurements.", "r²SCAN+rVV10": {"program": "VASP, shifted towards our DFT code", "charge": 0, "energy_eV": 0.49}, "HSE06": {"program": "our DFT code", "charge": 0, "energy_eV": 0.5, "by_charge_with_fermi_level_at_valence_band_top_eV": {"0": 0.5}}, "rev-vdW-DF2": {"program": "VASP, shifted towards our DFT code", "charge": 0, "energy_eV": 0.28}, "agreement": {"on_the_sign": "they agree", "spread_eV": 0.22, "spread_as_percent_of_the_mean_size": 52}}, "explaining_quantities": {"about": "These are for the first supercell, and the charges that came out stable, except those whose energy is only an estimate. Each functional relaxes from the last one's structure, and stops once it's predicted to gain under 8 meV more (16 in r²SCAN, after its first step), so distances may be a few hundredths of an Å off its own minimum, or still the last one's. One k-point can split bonds that should be equal, by as much as 6% for a soft centre in a narrow gap, and so a splitting of that size doesn't show a real distortion. A guest's move off its site may be false too. Orbitals are Kohn–Sham ones at the supercell's one k-point, which misses the band edges, and count from that functional's own valence-band top with no correction for the cell's charge, so they aren't transition levels. The nearest atoms needn't all be bonded.", "host_band_edges_on_r²SCAN+rVV10's_structure_with_the_mean_potentials_aligned": {"r²SCAN+rVV10": {"valence_band_top_eV": 0.0, "conduction_band_bottom_eV": 2.4}, "HSE06": {"valence_band_top_eV": -0.29, "conduction_band_bottom_eV": 2.46}}, "host_static_permittivity_in_r²SCAN_principal_values": [7.9, 7.9, 7.9], "r²SCAN+rVV10": {"moments_and_shares": "within VASP's atomic spheres", "nearest_atoms_of_the_replaced_atom_Å": {"Te": [2.83, 2.83, 2.83, 2.83]}, "by_charge": {"0": {"no_atom_moved_in_this_functional": true, "nearest_atoms_Å": {"Te": [2.51, 2.51, 2.52, 2.52]}, "guest_off_its_site_Å": 0.01, "largest_move_of_a_host_atom_Å": 0.32, "the_cell's_moment_μB": 0, "highest_filled_orbital": {"eV": -0.25, "percent_on_the_guest": 0}, "lowest_empty_orbital": {"eV": 3.09, "percent_on_the_guest": 2}}}}, "HSE06": {"moments_and_shares": "Hirshfeld's and Voronoi's, in our DFT code", "nearest_atoms_of_the_replaced_atom_Å": {"Te": [2.83, 2.83, 2.83, 2.83]}, "by_charge": {"0": {"no_atom_moved_in_this_functional": true, "nearest_atoms_Å": {"Te": [2.51, 2.51, 2.52, 2.52]}, "guest_off_its_site_Å": 0.01, "largest_move_of_a_host_atom_Å": 0.32, "the_cell's_moment_μB": 0, "highest_filled_orbital": {"eV": -0.26, "percent_on_the_guest": 0}, "lowest_empty_orbital": {"eV": 3.53, "percent_on_the_guest": 2}}}}, "DD-RSH-CAM": {"moments_and_shares": "Hirshfeld's and Voronoi's, in our DFT code", "nearest_atoms_of_the_replaced_atom_Å": {"Te": [2.84, 2.84, 2.84, 2.84]}, "by_charge": {"+2": {"nearest_atoms_Å": {"Te": [2.4, 2.4, 2.53, 2.54]}, "guest_off_its_site_Å": 0.36, "largest_move_of_a_host_atom_Å": 0.95, "the_cell's_moment_μB": 0, "highest_filled_orbital": {"eV": -0.33, "percent_on_the_guest": 0}, "lowest_empty_orbital": {"eV": 2.41, "percent_on_the_guest": 2}}, "0": {"no_atom_moved_in_this_functional": true, "nearest_atoms_Å": {"Te": [2.52, 2.52, 2.52, 2.52]}, "guest_off_its_site_Å": 0.01, "largest_move_of_a_host_atom_Å": 0.32, "the_cell's_moment_μB": 0, "highest_filled_orbital": {"eV": -0.27, "percent_on_the_guest": 0}, "lowest_empty_orbital": {"eV": 4.16, "percent_on_the_guest": 2}}}}}, "structure": {"host": {"relaxed_in": "r²SCAN+rVV10", "relaxed_by": "our DFT code", "cell": {"a": 6.458}, "sites": [["Mg", "3c", 0, 0.5, 0.5], ["Cd", "1a", 0, 0, 0], ["Te", "4e", 0.2529, 0.2529, 0.2529]], "starting_structure": "an ordered model of a disordered alloy, made by putting other elements into a structure from the Materials Project or the Crystallography Open Database and relaxing it with the learned potential PET-OMat"}, "defect_in_r²SCAN+rVV10": {"supercell_vectors_Å": [[6.458, -6.458, 6.458], [6.458, -6.458, -6.458], [6.458, 12.917, 0.0]], "the_16_nearest_atoms_from_the_guest_by_charge_Å": {"0": [["Te", -1.45, -1.45, 1.45], ["Te", 1.45, 1.45, 1.45], ["Te", 1.45, -1.46, -1.45], ["Te", -1.45, 1.46, -1.45], ["Mg", -3.16, 0.01, 3.16], ["Mg", 0.01, -3.17, 3.15], ["Mg", 0.0, 3.17, 3.15], ["Mg", 3.16, -0.01, 3.16], ["Mg", 3.16, -0.01, -3.17], ["Mg", 3.17, 3.16, 0.0], ["Mg", -3.17, -3.16, 0.0], ["Mg", -3.16, 0.01, -3.17], ["Mg", 0.01, -3.16, -3.17], ["Mg", -0.01, 3.17, -3.17], ["Mg", -3.16, 3.18, -0.01], ["Mg", 3.17, -3.18, -0.01]]}}}, "notes": {"on all the methods": ["Charges from +2 to −2 were calculated, in a supercell of 48 atoms whose images lie 11.2 Å apart. There, at one mean-value k-point, away from Γ, VASP relaxed 33 defect structures with PBEsol, and then, with r²SCAN+rVV10, the best at each charge that the defect held. A relaxation stops, often at its first step in the second functional, once it is predicted to gain under 4 meV more in the first or 8 meV in the second (16 after its first step), and that gain is counted. One that runs out of steps may have up to 50 meV left. The size correction (after Kumagai and Oba) uses a static permittivity of 7.9. Of the structures in PBEsol, 16 began from random distortions, at charges of +2 and 0, and ten of these came to no usable end. Where PBEsol left other forms near the best there, the lowest few were relaxed in r²SCAN+rVV10 too. Last, one in PBEsol began from the best structure of a nearby charge. That stage found no clearly lower state that is counted.", "An electron that might trap itself beside it wasn't sought.", "Only the nearest neighbours are listed, so longer bonds may be left out.", "Every value leaves out spin–orbit coupling, which in r²SCAN+rVV10 narrows the host's gap by 0.26 eV (11%).", "The host was relaxed with its symmetry kept. On a coarser k-mesh that both codes took, VASP's gap with the supercell's PAW files differs from our DFT code's in HSE06 by −0.081 eV (−3.0%), and in DD-RSH-CAM by −0.085 eV (−2.5%). The conduction-band bottom is set by our DFT code's gap, so depths below it from VASP's cells would change by as much against VASP's own.", "DD-RSH-CAM's share of exact exchange comes from the electronic permittivity in r²SCAN, and wasn't made self-consistent. Fitted to the screening in the random-phase approximation on r²SCAN's bands, its inverse range is 1.11 Å⁻¹.", "The search can still miss a lower structure. In 91 settled defects of a random sample, twelve further random starting structures at each charge that they held lowered the least energy at some Fermi level by over 0.1 eV in 11, in r²SCAN's first supercell. The median of those falls was 0.4 eV (17% of the gap), and the largest 1.9 eV. Counting unstable charges too, 27 of 424 states fell by over 0.1 eV. This record's values include no such further random structures.", "To scale any error here, 0.1 eV is 3.6% of this crystal's gap in HSE06. The tests and other runs of ours that the methods' notes cite mostly used earlier builds of the programs."], "on r²SCAN+rVV10": ["Aligned by the mean electrostatic potential, HSE06's valence-band top lies 0.29 eV below r²SCAN+rVV10's, and its conduction-band bottom 0.06 eV above r²SCAN+rVV10's, whose gap is 2.40 eV with the supercell's settings. Unless it is said below, a deep level stays put while those edges move, so its depth changes by that edge's shift.", "With r²SCAN+rVV10, VASP also relaxed the states that are stable or nearly so in a larger supercell, of 96 atoms whose images lie 15.8 Å apart, and corrected them likewise. That changed their energies by 0.00 eV at 0. The results include those changes, while the structures are the first cell's. Any other charge takes the change of the nearest one that was repeated. Counting from the valence-band top, the first cell alone gave no level in the gap.", "The defect is neutral at every Fermi level, with no level in the gap. No positive state was found to be stable in the gap (though the crossing (+2/0) lies only 0.22 eV inside the valence band).", "At a charge of 0, it has 4 Te at 2.51 Å, where Cd had 4 Te at 2.83 Å.", "At a charge of +2 it or the atoms near it can rearrange, but the best such structure that was found misses being stable by 0.45 eV where it comes nearest: it has 4 Te at 2.42 to 2.54 Å, where Cd had 4 Te at 2.83 Å, and lies 0.3 Å off the site, and 2 Te atoms have moved 0.9 Å towards the defect's site, and two Te have formed a bond of 2.82 Å.", "These energies put the crystal 1 meV per atom above its competing phases of other formulas, which is within the functional's error, so it is taken as level with them, which narrows the chemical potentials' range or fixes them.", "HSE06 often makes so wide a gap too narrow, by a few tenths of an eV or, in the widest, by over 2 eV, so levels may lie further from one edge or both than is given, and one just inside the true gap may be missed. The edges' error also passes into the formation energies of charged states, and of those with a shallow or localised carrier.", "The chemical potentials rest on energies at 0 K in r²SCAN+rVV10, by our DFT code, of the elements, the host and any competing phases, each relaxed within its symmetry and searched for lower magnetic states in small cells. Those phases were picked from lists of known and predicted crystals by earlier calculations and learned potentials' estimates, so one may have been missed. Unmeasured cells that seem to be only the host with a little of the guest weren't counted.", "The formation energy depends only on the difference between the two chemical potentials, and other pairs may give the same."], "on HSE06": ["Our DFT code then relaxed the perfect cell and two of the defect's structures in HSE06, on the same lattice but without dispersion forces. The perfect cell's atoms hardly moved. The valence-band top and the gap of 2.75 eV are HSE06's by our DFT code for the crystal's own cell, whose atoms were relaxed likewise, but on a k-mesh and with its symmetry kept. That hardly changed the gap.", "At each structure's end our DFT code searched for a lower electronic state, with the net spin free. The atoms were held in that search, so it can miss a state that is lower only once they have moved. For the states that count it found none more than 0.03 eV lower.", "With r²SCAN+rVV10, VASP also relaxed the states that are stable or nearly so in a larger supercell, of 96 atoms whose images lie 15.8 Å apart, and corrected them likewise. That changed their energies by 0.00 eV at 0. HSE06 wasn't run in that cell, and its energies at those charges are given the same changes. Any other charge takes the change of the nearest one that was repeated.", "The defect is neutral at every Fermi level, with no level found in the gap. No positive state was found to be stable in the gap (though the crossing (+2/0) lies only 0.15 eV inside the valence band). No negative state was found to be stable in the gap.", "Counting from the valence-band top, the study from r²SCAN+rVV10's energies, in the same gap, has no level in the gap.", "At a charge of 0, it has 4 Te at 2.51 Å, where Cd had 4 Te at 2.83 Å.", "At a charge of +2 it can rearrange, but the best such structure that was found misses being stable by 0.31 eV where it comes nearest: it has 4 Te at 2.40 to 2.53 Å, where Cd had 4 Te at 2.83 Å, and lies 0.4 Å off the site, and 2 Te atoms have moved 0.9 Å towards the defect's site, and two Te have formed a bond of 2.77 Å.", "The defect's own relaxation in HSE06 gained 0.02 eV at +2 and 0.00 eV at 0.", "HSE06 often makes so wide a gap too narrow, by a few tenths of an eV or, in the widest, by over 2 eV, so levels may lie further from one edge or both than is given, and one just inside the true gap may be missed."], "on DD-RSH-CAM": ["Our DFT code then relaxed the perfect cell and two of the defect's structures in DD-RSH-CAM, on the same lattice but without dispersion forces. The perfect cell's atoms moved by up to 0.01 Å, which gained 0.00 eV, and the defect's structures were given the same moves beforehand. The valence-band top and the gap of 3.36 eV are DD-RSH-CAM's by our DFT code for the crystal's own cell, whose atoms were relaxed likewise, but on a k-mesh and with its symmetry kept. That narrowed the gap by 0.01 eV. DD-RSH-CAM's share of exact exchange falls from 100% at short range to 18% at long range, which is the inverse of the crystal's electronic permittivity, and is half way between at 0.4 Å.", "At each structure's end our DFT code searched for a lower electronic state, with the net spin free. The atoms were held in that search, so it can miss a state that is lower only once they have moved. For the states that count it found none more than 0.03 eV lower.", "With r²SCAN+rVV10, VASP also relaxed the states that are stable or nearly so in a larger supercell, of 96 atoms whose images lie 15.8 Å apart, and corrected them likewise. That changed their energies by 0.00 eV at 0. DD-RSH-CAM wasn't run in that cell, and its energies at those charges are given the same changes. Any other charge takes the change of the nearest one that was repeated.", "As the Fermi level rises through the gap, the defect's charge goes from +2 to 0. (+2/0) lies 0.13 eV above the valence-band top and 3.22 eV below the conduction-band bottom. It takes more than one electron at once, and there the charge +1 lies at most 0.13 eV higher (which is what a free hole adds to the charge of 0), so the size of any negative U isn't known. No negative state was found to be stable in the gap.", "Counting from the valence-band top, the study from r²SCAN+rVV10's energies, in HSE06's gap of 2.8 eV, has no level in the gap.", "At a charge of 0, it has 4 Te at 2.52 Å, where Cd had 4 Te at 2.84 Å. At a charge of +2, it has 4 Te at 2.40 to 2.54 Å, where Cd had 4 Te at 2.84 Å, and lies 0.4 Å off the site, and 2 Te atoms have moved 0.9 Å towards the defect's site, and two Te have formed a bond of 2.77 Å.", "The defect's own relaxation in DD-RSH-CAM gained 0.03 eV at +2 and 0.00 eV at 0.", "That near the valence-band top, and at so high a charge, (+2/0) may not lie in the gap at all, given the error of the correction for the cell's size.", "This Be has no valence electron left to give once the defect's charge is 0, so at +2 the further holes are on the host's atoms."]}, "run_times": ["HSE06 single point, with a search for lower states, in our DFT code (48 atoms): 160 s on 8 vCPUs (AMD EPYC).", "HSE06 relaxation, with a search for lower states, in our DFT code, 3 runs (48 atoms): 78 to 519 s each on 8 vCPUs (AMD EPYC, Intel Xeon).", "HSE06 band edges of the host in our DFT code (8 atoms): 6 s on 16 vCPUs (AMD EPYC).", "HSE06 relaxation of the host's own cell in our DFT code (8 atoms): 12 s on 8 vCPUs (Intel Xeon).", "HSE06 band edges of the host in our DFT code (8 atoms): 13 s on 8 vCPUs (Intel Xeon).", "DD-RSH-CAM single point, with a search for lower states, in our DFT code (48 atoms): 216 s on 8 vCPUs (AMD EPYC).", "DD-RSH-CAM relaxation, with a search for lower states, in our DFT code, 3 runs (48 atoms): 153 to 805 s each on 8 vCPUs (AMD EPYC, Intel Xeon).", "DD-RSH-CAM band edges of the host in our DFT code (8 atoms): 9 s on 16 vCPUs (AMD EPYC).", "DD-RSH-CAM relaxation of the host's own cell in our DFT code (8 atoms): 51 s on 8 vCPUs (Intel Xeon).", "DD-RSH-CAM band edges of the host in our DFT code (8 atoms): 52 s on 8 vCPUs (Intel Xeon).", "HSE06 single point of a reference in our DFT code, 2 runs (2 atoms): 12 to 17 s each on 8 vCPUs (AMD EPYC).", "r²SCAN+rVV10 single point, with a search for lower states, in our DFT code, 2 runs (48 atoms): 72 to 113 s each on 8 vCPUs (Intel Xeon).", "r²SCAN+rVV10 single point of a reference in our DFT code, 2 runs (2 atoms): 4 to 5 s each on 8 vCPUs (AMD EPYC, Intel Xeon)."]}